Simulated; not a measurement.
{"series": "Knocking Ga, kicked with any ligands of its own, off GaAs, along the normal", "what_changes": "the face and its ending, and with them the slab", "about": "These values are gathered from the members' own records, and the series may have further members that aren't given here. A pair of members is compared in the methods that have both. The methods disagree on it if two put it in opposite orders, each by more than any stated margin, and it's otherwise too close to tell if one is within that margin. Signs are counted likewise. A percentage is null where the mean size is within the margin. Agreement between methods doesn't show that they're right.", "quantities": [{"quantity": "the least kick that takes it off, in eV", "methods_and_checks": ["Molecular dynamics in r²SCAN in VASP, on few k-points, with each threshold found to within 3%. Where surfaces are compared, each has one site, chosen for its few bonds to the host, and beside a foreign atom if any is. It needn't be the easiest site. A group's atoms all get the same velocity, and the threshold for a recoil of just one of them could be quite different. A sample was searched again in other functionals. Three thresholds in r²SCAN were checked against electron-beam damage. A threshold's largest part is the energy to free an atom, which was checked by 24 elements' cohesive energies, without zero-point or spin–orbit terms. In r²SCAN those are a mean of 0.36 eV (6%) off, and the differences between elements 0.51 eV (25%), of which 94% have the right sign. The three thresholds meet the marks that were set beforehand, and those differences miss theirs, of 20%. Neither check has a surface of this sort, so it's unchecked."], "members": [{"member": "GaAs(100)-(2×2), ending in As dimers with one H each: Ga from atom 56, with 4 bonds to As", "note": "It probably has to squeeze past another atom.", "r²SCAN": 8.91}, {"member": "GaAs(100)-(2×2), ending in As–S pairs: Ga from atom 56, with 4 bonds to As and S", "note": "It probably has to squeeze past another atom. After a weaker kick it comes back while moving fast sideways, and might then bounce off.", "r²SCAN": 8.99}, {"member": "GaAs(110), with one OH on each top Ga and one H on each top As: Ga(OH) from atom 48, with 3 bonds to As", "note": "Its own record lists doubts.", "r²SCAN": 6.47}, {"member": "bare GaAs(110): Ga from atom 48, with 3 bonds to As", "r²SCAN": 6.27}]}, {"quantity": "the frozen removal energy, in eV", "methods_and_checks": ["In VASP, on few k-points. The energy to take the kicked atoms far away with every atom frozen, theirs and the slab's, as single points on the r²SCAN structure. The slab and the free atoms are each neutral, and each the lowest that a few starting spins led to. The other methods start from r²SCAN's electronic states, and only rVV10 has long-range dispersion. Nothing relaxes, so it's more than a desorption energy. It can't be measured."], "members": [{"member": "GaAs(100)-(2×2), ending in As dimers with one H each: Ga from atom 56, with 4 bonds to As", "r²SCAN": 6.51, "r²SCAN+rVV10": 6.72, "PBEsol": 6.54, "RPBE": 5.35, "HSE06": 6.7}, {"member": "GaAs(100)-(2×2), ending in As–S pairs: Ga from atom 56, with 4 bonds to As and S", "r²SCAN": 6.49, "r²SCAN+rVV10": 6.7, "PBEsol": 6.59, "RPBE": 5.38, "HSE06": 6.62}, {"member": "GaAs(110), with one OH on each top Ga and one H on each top As: Ga(OH) from atom 48, with 3 bonds to As", "note": "Its own record lists doubts.", "r²SCAN": 4.28, "r²SCAN+rVV10": 4.53, "PBEsol": 4.2, "RPBE": 3.21, "HSE06": 4.3}, {"member": "bare GaAs(110): Ga from atom 48, with 3 bonds to As", "r²SCAN": 5.77, "r²SCAN+rVV10": 5.96, "PBEsol": 5.97, "RPBE": 4.84, "HSE06": 5.75}], "agreement": {"margin": 0.1, "all methods": {"on_each_member's_sign": {"agree": 4, "disagree": 0}, "on_each_pair's_order": {"agree": 5, "disagree": 0, "too_close_to_tell": 1}}, "r²SCAN+rVV10 against r²SCAN": {"on_each_member's_sign": {"agree": 4, "disagree": 0}, "on_each_pair's_order": {"agree": 5, "disagree": 0, "too_close_to_tell": 1}, "mean_difference": 0.215, "mean_absolute_difference_as_percent_of_the_mean_size": 3.7, "mean_absolute_difference_in_changes_between_members_as_percent_of_their_mean_size": 2.4}, "PBEsol against r²SCAN": {"on_each_member's_sign": {"agree": 4, "disagree": 0}, "on_each_pair's_order": {"agree": 5, "disagree": 0, "too_close_to_tell": 1}, "mean_difference": 0.0625, "mean_absolute_difference_as_percent_of_the_mean_size": 1.8, "mean_absolute_difference_in_changes_between_members_as_percent_of_their_mean_size": 12.3}, "RPBE against r²SCAN": {"on_each_member's_sign": {"agree": 4, "disagree": 0}, "on_each_pair's_order": {"agree": 5, "disagree": 0, "too_close_to_tell": 1}, "mean_difference": -1.07, "mean_absolute_difference_as_percent_of_the_mean_size": 18.5, "mean_absolute_difference_in_changes_between_members_as_percent_of_their_mean_size": 9.9}, "HSE06 against r²SCAN": {"on_each_member's_sign": {"agree": 4, "disagree": 0}, "on_each_pair's_order": {"agree": 5, "disagree": 0, "too_close_to_tell": 1}, "mean_difference": 0.08, "mean_absolute_difference_as_percent_of_the_mean_size": 1.6, "mean_absolute_difference_in_changes_between_members_as_percent_of_their_mean_size": 10.0}}}]}